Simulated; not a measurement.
{"material": "amorphous SiO₂/largely crystalline HfO₂ with an oxide layer of 75% Ga and 25% Ge", "family": "dipole layers between amorphous silica and largely crystalline hafnia", "design": {"dopant": "Ge", "codopant": "Ga", "share": 75}, "added_cations_1e14_per_cm2": {"Ga": 5.44, "Ge": 1.81}, "method": "Learned potentials made this structure. NEP89 quenched the two films, and PET-MAD relaxed them, and then, with every mass set to 25 u, melted the middle of the stack at 5000 K, held it at 3200 K for 4.5 ps, cooled it to 1400 K in 9 ps and then to 100 K, and relaxed it. r²SCAN at 500 eV (PAW, Γ point, dipole correction) then relaxed it for up to 12 steps, towards 0.12 eV/Å. Atoms tagged 0 stayed where the potentials put them, and those tagged 2 moved as one body. The undoped stacks' and crystalline oxides' values were calculated beforehand in the DFT code, with the same PAW files. A threshold shift is the vacuum step of a blank, which is the same stack with a layer of HfO₂, less this stack's.", "check_against_measurements": "This method missed its check: for six elements, differences between mean shifts were 0.32 V off, where 0.25 was allowed and predicting no change gives 0.44. That supports a large change's direction, and not its size. The other quantities are unchecked. No measured shift was compared for Ga. No measured shift was compared for Ge.", "limits": "There is no silicon channel, gate metal or fixed charge, and the layer was put at the interface by hand. The potentials have no explicit long-range electrostatics. PET-MAD's energies favour large dipoles more than r²SCAN's do, so it probably exaggerates differences between layers. The slab's free faces can set its gap. The melt's height is fixed by an assumed volume for each oxide, which the added thickness mostly repeats.", "note": "This is one small glass. Its step scatters from glass to glass by 0.6 to 1.2 V, depending on the layer, so only the mean of many is a prediction. A state's shares are as the DFT code divides it among the atoms, and another division would give other shares.", "zero_of_the_shifts": "The blank only adds HfO₂ to HfO₂, which should shift nothing, yet its vacuum step lies 0.26 ± 0.05 V from that of the stack with no layer, for an unknown cause. So the zero of these shifts is unsure by about that much, and those from the blank were mostly more negative than the measured ones.", "threshold_shift_of_all_cells_V": {"mean": 0.175, "standard_error": 0.072, "cells": 128, "mean_from_the_stack_with_no_layer": 0.44}, "r2SCAN": {"vacuum_step_hafnia_less_silica_eV": -1.852, "slab_gap_eV": 4.204, "highest_filled_state_shares": {"O": 0.94, "Si": 0.0, "Hf": 0.02, "Ga": 0.03, "Ge": 0.0}, "lowest_empty_state_shares": {"O": 0.55, "Si": 0.02, "Hf": 0.18, "Ga": 0.17, "Ge": 0.08}, "threshold_shift_V": 0.586, "largest_force_left_eV_per_angstrom": 0.04, "dopants": {"Ga": {"effective_coordination_number": 3.91, "oxygen_bond_angstrom": 1.847, "share_of_its_oxygens_on_Si": 0.25, "share_of_its_oxygens_on_Hf": 0.65}, "Ge": {"effective_coordination_number": 4.29, "oxygen_bond_angstrom": 1.8, "share_of_its_oxygens_on_Si": 0.44, "share_of_its_oxygens_on_Hf": 0.44}}, "Si_O_Si_bridges": 41, "oxygens_on_one_Si": 14, "O_O_bonds": 0}, "structure_from_the_learned_potentials": {"cell_angstrom": [10.5, 10.5, 29.0], "elements": "O O Si O O O O O O Si Si O Si Si Si O O O Si O O O Si O O O Si Si O O Si O O O Si O Si O O Si O O O O O Si O Si O Si Si O O Si Si Si O O O O O Si O O O O Si Si O O O O Hf O O Hf Hf O O Hf O O O Hf O O O O O O O O O Hf O O O Hf Hf O O Hf O Hf O O Hf O Hf O Hf O O O Hf O Hf Hf O O O O O Hf Hf O Hf Hf Hf Hf O O O O O O Hf O O O O Hf O O O Ga O O O O Ga Ge O Ga Ga O O Ga O O O O Ge O Ga", "tags": "011110111000001011111011111000010110111000100010011000110110111011010101211221211111222112112222112221111222212121111222221121121111112211222222111111111111111111111", "positions_angstrom": [[4.499, 5.243, 8.21], [2.192, 2.689, 9.632], [6.945, 4.033, 11.277], [6.05, 0.73, 12.856], [9.961, 8.756, 11.83], [5.368, 9.921, 8.04], [6.172, 4.042, 12.717], [9.316, 0.689, 10.891], [10.277, 6.522, 10.686], [0.792, 3.009, 8.86], [7.914, 2.068, 6.586], [8.447, 5.785, 8.719], [2.76, 0.124, 5.846], [0.438, 2.083, 6.076], [8.711, 6.182, 10.289], [2.792, 8.955, 5.432], [2.117, 4.28, 16.321], [7.719, 7.404, 10.626], [0.512, 7.518, 11.758], [8.237, 5.009, 11.304], [0.794, 6.944, 13.264], [0.823, 3.657, 5.691], [4.36, 0.735, 16.747], [5.709, 0.891, 10.091], [1.991, 8.155, 11.383], [9.457, 2.735, 12.53], [2.766, 3.548, 10.861], [3.788, 9.513, 8.233], [1.086, 4.467, 8.142], [6.609, 2.054, 5.581], [2.963, 7.455, 6.263], [5.126, 6.963, 10.269], [4.731, 3.863, 5.956], [7.561, 2.621, 10.799], [4.721, 5.484, 9.772], [4.02, 1.155, 5.427], [6.071, 1.24, 14.395], [3.823, 10.321, 11.984], [2.936, 1.287, 16.298], [8.201, 5.135, 7.262], [9.337, 1.757, 5.833], [6.716, 5.608, 6.693], [1.279, 0.109, 11.508], [8.079, 3.522, 7.29], [2.84, 0.066, 7.465], [6.01, 0.874, 8.456], [1.876, 6.752, 15.878], [5.057, 2.26, 6.114], [9.622, 5.495, 6.492], [9.129, 2.301, 11.018], [1.698, 3.53, 13.376], [3.342, 8.028, 7.74], [1.396, 0.926, 5.386], [5.08, 5.308, 6.681], [2.573, 9.682, 11.158], [6.251, 7.587, 11.302], [7.493, 1.018, 7.777], [3.947, 2.75, 11.678], [5.928, 4.478, 10.128], [1.676, 6.366, 6.28], [7.738, 2.222, 18.835], [5.379, 0.09, 11.503], [10.016, 2.998, 9.838], [4.261, 6.503, 5.882], [3.235, 9.664, 9.714], [3.355, 5.008, 10.486], [0.707, 5.04, 6.629], [10.215, 10.336, 11.913], [0.707, 1.94, 7.658], [4.96, 2.43, 14.506], [5.08, 1.998, 7.726], [6.067, 9.167, 11.307], [9.132, 4.698, 22.076], [0.427, 4.072, 14.232], [9.12, 7.497, 19.764], [3.881, 2.111, 23.181], [7.381, 2.112, 23.183], [0.606, 9.904, 17.967], [5.63, 6.06, 23.556], [0.595, 0.773, 19.452], [0.016, 1.157, 15.667], [3.834, 7.175, 17.381], [7.624, 7.499, 17.827], [9.115, 8.943, 18.133], [0.377, 8.835, 21.8], [9.134, 3.256, 23.605], [3.88, 8.834, 21.796], [9.074, 6.261, 15.338], [8.927, 9.102, 16.157], [3.885, 6.112, 21.597], [3.11, 4.32, 13.688], [1.388, 9.426, 15.102], [7.375, 8.833, 21.798], [9.125, 9.947, 22.083], [7.379, 6.114, 21.597], [9.126, 0.812, 23.555], [5.651, 5.081, 19.992], [0.244, 6.335, 19.471], [5.628, 9.95, 22.086], [7.385, 3.584, 21.789], [2.13, 3.254, 23.599], [1.909, 3.663, 18.303], [0.112, 2.473, 18.52], [9.397, 2.369, 14.473], [9.184, 10.362, 19.807], [0.381, 6.115, 21.596], [5.633, 4.7, 22.074], [5.629, 0.815, 23.562], [0.378, 7.357, 23.186], [3.767, 8.189, 14.142], [3.879, 7.358, 23.186], [5.661, 10.358, 20.037], [9.125, 8.502, 23.61], [9.312, 3.632, 16.137], [0.162, 5.278, 15.83], [2.225, 10.077, 19.979], [7.338, 6.217, 19.472], [0.379, 2.111, 23.179], [2.128, 6.058, 23.552], [3.883, 3.582, 21.787], [2.129, 0.812, 23.552], [0.377, 0.863, 21.596], [9.038, 4.879, 19.882], [8.859, 3.59, 18.15], [7.375, 7.358, 23.187], [3.988, 9.798, 17.622], [3.982, 6.181, 19.426], [2.128, 9.946, 22.08], [5.802, 8.549, 17.543], [1.922, 8.298, 17.517], [7.469, 5.076, 17.69], [0.223, 4.944, 17.925], [4.848, 1.619, 17.99], [1.828, 1.948, 13.645], [3.887, 0.863, 21.598], [2.129, 8.501, 23.608], [3.899, 0.643, 19.507], [2.02, 4.884, 19.919], [7.376, 0.864, 21.599], [0.381, 3.584, 21.785], [5.626, 8.505, 23.614], [2.133, 4.698, 22.074], [9.129, 6.06, 23.554], [5.632, 3.258, 23.6], [7.198, 9.912, 18.073], [7.327, 0.633, 19.544], [2.416, 2.026, 19.345], [5.448, 0.258, 15.614], [2.103, 7.362, 19.274], [9.794, 0.241, 13.447], [7.605, 6.403, 16.302], [3.432, 5.572, 16.388], [6.245, 7.592, 15.772], [2.058, 7.805, 14.254], [1.754, 0.858, 15.056], [7.569, 1.686, 14.765], [0.113, 7.453, 17.669], [10.013, 9.897, 15.08], [4.721, 5.503, 15.241], [1.472, 3.803, 11.805], [6.115, 6.934, 12.767], [5.569, 7.509, 19.262], [4.574, 3.474, 13.177], [3.764, 4.745, 18.014], [5.163, 7.075, 14.3]]}, "structure_after_r2SCAN": {"cell_angstrom": [10.5, 10.5, 29.0], "elements": "O O Si O O O O O O Si Si O Si Si Si O O O Si O O O Si O O O Si Si O O Si O O O Si O Si O O Si O O O O O Si O Si O Si Si O O Si Si Si O O O O O Si O O O O Si Si O O O O Hf O O Hf Hf O O Hf O O O Hf O O O O O O O O O Hf O O O Hf Hf O O Hf O Hf O O Hf O Hf O Hf O O O Hf O Hf Hf O O O O O Hf Hf O Hf Hf Hf Hf O O O O O O Hf O O O O Hf O O O Ga O O O O Ga Ge O Ga Ga O O Ga O O O O Ge O Ga", "tags": "011110111000001011111011111000010110111000100010011000110110111011010101211221211111222112112222112221111222212121111222221121121111112211222222111111111111111111111", "positions_angstrom": [[4.499, 5.243, 8.21], [2.227, 2.692, 9.588], [7.031, 4.026, 11.224], [6.206, 0.7, 12.804], [10.088, 8.711, 11.904], [5.368, 9.921, 8.04], [6.24, 4.093, 12.652], [9.388, 0.635, 10.899], [10.379, 6.508, 10.686], [0.792, 3.009, 8.86], [7.914, 2.068, 6.586], [8.447, 5.785, 8.719], [2.76, 0.124, 5.846], [0.438, 2.083, 6.076], [8.807, 6.189, 10.266], [2.792, 8.955, 5.432], [2.377, 4.228, 16.256], [7.864, 7.45, 10.59], [0.63, 7.469, 11.784], [8.31, 5.013, 11.266], [0.965, 6.873, 13.274], [0.823, 3.657, 5.691], [4.598, 0.713, 16.684], [5.747, 0.915, 10.084], [2.107, 8.142, 11.437], [9.581, 2.703, 12.521], [2.858, 3.514, 10.813], [3.788, 9.513, 8.233], [1.086, 4.467, 8.142], [6.609, 2.054, 5.581], [2.963, 7.455, 6.263], [5.269, 6.914, 10.255], [4.731, 3.863, 5.956], [7.631, 2.584, 10.837], [4.818, 5.451, 9.757], [4.02, 1.155, 5.427], [6.251, 1.24, 14.328], [3.921, 10.31, 11.998], [3.159, 1.238, 16.256], [8.201, 5.135, 7.262], [9.337, 1.757, 5.833], [6.716, 5.608, 6.693], [1.364, 0.09, 11.506], [8.079, 3.522, 7.29], [2.84, 0.066, 7.465], [6.01, 0.874, 8.456], [2.14, 6.718, 15.842], [5.057, 2.26, 6.114], [9.622, 5.495, 6.492], [9.196, 2.248, 11.035], [1.848, 3.483, 13.326], [3.342, 8.028, 7.74], [1.396, 0.926, 5.386], [5.08, 5.308, 6.681], [2.666, 9.673, 11.183], [6.389, 7.596, 11.251], [7.493, 1.018, 7.777], [4.033, 2.698, 11.629], [6.024, 4.418, 10.044], [1.676, 6.366, 6.28], [8.03, 2.208, 18.81], [5.466, 0.084, 11.479], [10.038, 2.975, 9.848], [4.261, 6.503, 5.882], [3.275, 9.658, 9.724], [3.47, 4.983, 10.51], [0.707, 5.04, 6.629], [10.311, 10.3, 11.916], [0.707, 1.94, 7.658], [5.115, 2.403, 14.429], [5.08, 1.998, 7.726], [6.132, 9.164, 11.22], [9.448, 4.689, 22.014], [0.594, 4.024, 14.189], [9.412, 7.48, 19.711], [4.197, 2.102, 23.12], [7.697, 2.103, 23.122], [0.906, 9.887, 17.908], [5.946, 6.051, 23.495], [0.904, 0.756, 19.388], [0.23, 1.1, 15.652], [4.122, 7.178, 17.313], [7.901, 7.487, 17.776], [9.41, 8.918, 18.08], [0.693, 8.825, 21.738], [9.45, 3.246, 23.544], [4.196, 8.824, 21.735], [9.327, 6.213, 15.293], [9.189, 9.016, 16.114], [4.201, 6.103, 21.536], [3.242, 4.299, 13.638], [1.613, 9.389, 15.019], [7.691, 8.823, 21.737], [9.441, 9.937, 22.022], [7.695, 6.104, 21.536], [9.442, 0.803, 23.494], [5.949, 5.064, 19.929], [0.542, 6.319, 19.412], [5.944, 9.941, 22.024], [7.701, 3.574, 21.728], [2.446, 3.244, 23.538], [2.181, 3.646, 18.242], [0.399, 2.456, 18.484], [9.598, 2.323, 14.457], [9.49, 10.347, 19.751], [0.697, 6.105, 21.535], [5.949, 4.691, 22.013], [5.945, 0.806, 23.501], [0.694, 7.348, 23.124], [3.987, 8.159, 14.125], [4.195, 7.349, 23.124], [5.963, 10.349, 19.975], [9.441, 8.492, 23.549], [9.576, 3.586, 16.12], [0.411, 5.239, 15.771], [2.544, 10.062, 19.916], [7.629, 6.204, 19.413], [0.695, 2.101, 23.118], [2.444, 6.049, 23.491], [4.199, 3.573, 21.726], [2.445, 0.802, 23.491], [0.693, 0.854, 21.535], [9.349, 4.862, 19.837], [9.149, 3.569, 18.117], [7.691, 7.348, 23.126], [4.259, 9.786, 17.579], [4.279, 6.168, 19.357], [2.444, 9.936, 22.019], [6.079, 8.537, 17.483], [2.221, 8.281, 17.47], [7.773, 5.064, 17.654], [0.511, 4.929, 17.872], [5.114, 1.611, 17.905], [1.98, 1.907, 13.608], [4.203, 0.854, 21.537], [2.445, 8.492, 23.547], [4.198, 0.646, 19.444], [2.326, 4.861, 19.864], [7.692, 0.854, 21.538], [0.697, 3.574, 21.724], [5.942, 8.495, 23.553], [2.449, 4.688, 22.013], [9.445, 6.051, 23.493], [5.948, 3.248, 23.539], [7.495, 9.897, 18.014], [7.63, 0.607, 19.48], [2.702, 2.013, 19.288], [5.668, 0.235, 15.543], [2.408, 7.344, 19.225], [9.922, 0.23, 13.447], [7.87, 6.387, 16.255], [3.67, 5.555, 16.313], [6.496, 7.554, 15.726], [2.279, 7.76, 14.189], [1.966, 0.817, 15.021], [7.737, 1.707, 14.712], [0.414, 7.441, 17.636], [10.242, 9.853, 15.04], [4.941, 5.469, 15.147], [1.576, 3.77, 11.772], [6.328, 6.962, 12.724], [5.861, 7.495, 19.202], [4.685, 3.447, 13.11], [4.028, 4.752, 17.939], [5.395, 7.054, 14.255]]}, "run_times": ["melt and quench of 2 cells with the learned potential PET-MAD, 64 runs (165 atoms): 2,608 to 5,691 s each on 4 vCPUs (AMD EPYC, Intel Xeon).", "r²SCAN relaxation, 128 runs (165 atoms): 103 to 816 s each on 16 vCPUs (AMD EPYC, Intel Xeon).", "HSE06 single point, 4 runs (165 atoms): 396 to 759 s each on 16 vCPUs (AMD EPYC)."]}